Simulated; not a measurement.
{"formula": "LiGdF4", "space_group": "I4_1/a", "property": "relaxed structure and ground state", "method": {"name": "AM05", "program": "VASP 6.6.1", "in_general": "The crystal is relaxed with density functional theory in VASP, a plane-wave PAW code, using AM05, a GGA functional, with spin. DFT starts from a learned potential's guess (PET-MAD or PET-OMat) where that lies near the starting structure, and from the starting structure too where the guess goes far. A few collinear magnetic orders are tried wherever a moment survives, and the relaxation keeps the starting symmetry unless such an order lowers it. All this is at 0 K, for perfectly ordered crystals, without zero-point energy, spin–orbit coupling, a Hubbard U or long-range dispersion forces. VASP gives the energies, forces and stresses, and our own optimiser moves the atoms and the cell, with the stress corrected for the finite cutoff."}, "caution": "Some of these results are doubtful; see the notes after them.", "structure": {"origin_choice": 2, "cell": {"a": 5.245, "c": 10.923}, "sites": [["Li", "4a", 0, 0.25, 0.125], ["Gd", "4b", 0, 0.25, 0.625], ["F", "16f", 0.1636, 0.031, 0.7944]], "relaxed_in": "AM05", "starting_structure": "a calculated one, made by putting other elements into a structure from the Materials Project or the Crystallography Open Database and relaxing it with the learned potential PET-OMat", "before_relaxation": {"space_group": "I4_1/a", "origin_choice": 2, "cell": {"a": 5.285, "c": 11.048}, "sites": [["Li", "4a", 0, 0.25, 0.125], ["Gd", "4b", 0, 0.25, 0.625], ["F", "16f", 0.1624, 0.0298, 0.7948]]}}, "values": {"volume_Å3_per_atom": 12.52, "density_g_per_cm3": 5.31, "band_gap_eV": 4.61, "least_direct_gap_eV": 5.05, "magnetic_order": "ferromagnetic", "net_spin_moment_μB_per_formula_unit": 7.0, "largest_atomic_spin_moment_μB": 6.82}, "notes_on_the_results": {"notes": ["Relaxed LiGdF₄: space group I4_1/a, 12 atoms in the primitive cell, 12.52 Å³ per atom, 5.31 g/cm³", "Neighbours: Li has 4 F at 1.92 Å [LiF₄ tetrahedron, angles 102 to 125°]. Gd has 8 F (4 at 2.28 and 4 at 2.34 Å) [GdF₈ triangular dodecahedron]. F has 1 Li at 1.92 Å and 2 Gd at 2.28 and 2.34 Å. The shortest Li–Gd distance is 3.71 Å, Li–Li 3.79 Å and Gd–Gd 3.79 Å.", "Elemental F couldn't be calculated in AM05, so there is no formation energy.", "Magnetism: undecided, since the lowest states are too close to rank with confidence. One has opposed spins and no net moment, and the results here are for another, which is ferromagnetic, with a net moment of 7.00 μB per formula unit (μ₀M = 1.086 T). The moments within atomic spheres, whose radii are about 0.4 of each atom's shortest bond and so grow with it, are Gd 6.82 μB.", "No state is clearly lower than this one, of those found from six collinear starts. On the structure relaxed from parallel spins, rougher runs with fewer k-points give the states these energies in meV per Gd, by the share of Gd–Gd pairs that are opposed: half at 3.79 Å and all at 5.24 Å, −5.7; 3/4 at 3.79 Å and half at 5.24 Å, −4.3; 1/4 at 3.79 Å and half at 5.24 Å, −4.0; half at 3.79 Å and none at 5.24 Å, −0.7; all at 3.79 Å and none at 5.24 Å, −0.6; parallel, 0. With the full k-points, and relaxed only where that promised a gain, the best other state lies 0.6 meV per Gd lower. That is within these runs' error, and here parallel spins are shown.", "Band gap (AM05): 4.61 eV, from the top of the valence bands at a point near k = (0.22, 0.22, 0.78) in the majority spin to the bottom of the conduction bands at a point near k = (0.46, 0.16, 0) in the other. The least direct gap within one spin is 5.05 eV, at Γ. Here k is in the reciprocal axes of the conventional cell."]}, "run_times": {"this_calculation": ["VASP, AM05 single point, 5 runs (12 atoms, spin-polarised): from 28 s (32 k-points, light settings) to 1.7 min (128 k-points) on 16 vCPUs, summing to 4.0 min.", "VASP, AM05 single point, 6 runs (24 atoms, spin-polarised): from 87 s (16 k-points, light settings) to 8.8 min (60 k-points) on 32 vCPUs, summing to 24 min.", "The learned potential PET-OMat, finite-difference Hessian to precondition DFT's relaxation (12 atoms): 8 s on 4 vCPUs (AMD EPYC).", "VASP, AM05 relaxation (12 atoms, 32 k-points, spin-polarised, 3 steps): 91 s on 16 vCPUs (Intel Xeon).", "VASP, AM05 single point with band energies (12 atoms, 128 k-points, bands at 114 k-points, spin-polarised): 5.5 min on 16 vCPUs (AMD EPYC).", "Together these used 16 vCPU-hours."]}}